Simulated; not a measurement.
{"material": "Fm-3m Al(100) on Pm-3m MgPd(100)", "family": "joints between two conductors", "design": {"substrate": "MgPd", "film": "Al", "fit": 1}, "method": "One abrupt interface between two stoichiometric slabs in vacuum, at 0 K, with the film strained to the substrate. Indices are on the axes of each space group's standard setting. Each crystal was relaxed beforehand in r²SCAN+rVV10 in VASP. The learned potential PET-MAD ranked its faces and endings, and with D3 chose the arrangement, and but for magnetic metals and some other magnets set the film's thinning and inner displacements and each slab's far face, which DFT holds as they are. r²SCAN+rVV10 in our DFT code (PAW, 480 eV, dipole correction) relaxed up to 6 Å on each side of the interface, and the same atoms of each slab alone, for up to three pairs of endings. The values are those of the pair with the highest work of separation less the cost of its two cuts, which is the potential's less what the bare slabs gain in DFT.", "check_against_measurements": {"summary": "The works were compared with published values for 30 pairs. The 6 pairs of solid elements, whose values rest on estimated surface energies, were 0.27 J/m² off (root mean square), but the 24 of a metal on a carbide, nitride or boride, mostly measured as liquid drops and then raised by 28% (the median by which the solid metals' calculated surface energies exceed their liquids' measured surface tensions), were 1.3 J/m² too high on average, and their differences hardly beat predicting none (1.15 against 1.26 J/m²). The work functions of 41 faces, nearly all of elements, were 0.31 eV off, and 0.11 eV too low on average. Works between other compounds, and the distance, are unchecked. About a fifth of the library was added after this comparison: most of its magnets, ordered alloys and semimetals, every crystal of over 24 atoms, and those with Pr, Nd or a noble gas.", "properties": {"work of separation": {"bar": "missed, with an error in a change of 1.18 J/m², against a bar of 0.45 and 1.44 for predicting no change", "least_change_taken_as_resolved": "1.45 J/m²"}, "contact potential": {"bar": "missed, with an error in a change of 0.41 eV, against a bar of 0.30 and 0.82 for predicting no change", "least_change_taken_as_resolved": "0.45 eV"}}}, "warnings": ["Nothing tests how far the two crystals would react in time, or whether this interface could be grown. Other faces, endings or oxygen contents can give very different values."], "substrate": {"formula": "MgPd", "space_group": "Pm-3m", "lattice_lengths_A": [3.142, 3.142, 3.142], "face": "(100)", "cells_in_the_ending": 1, "outer_planes_before_relaxing": "Pd, Mg at 1.6 Å", "on_the_relaxed_bare_face": "each element's outermost atom lies at a depth of 0.0 Å for Pd and 1.4 Å for Mg", "bare_work_function_eV": 4.58}, "film": {"formula": "Al", "space_group": "Fm-3m", "lattice_lengths_A": [3.978, 3.978, 3.978], "face": "(100)", "cells_in_the_ending": 1, "outer_planes_before_relaxing": "Al, Al at 2.0 Å", "note": "The lattice lengths are the unstrained crystal's, and the bare levels the strained film's.", "bare_work_function_eV": 4.36}, "fit": "5 cells of Al(100) on 4 of MgPd(100), with [031] along [010], in 39.5 Å² and 62 atoms; the film is strained by −0.1% and −0.1% in the plane and +0.2% along its normal", "values": {"work_of_separation_J_per_m2": 3.48, "shortest_distance_across_A": 2.36, "contact_potential_eV": -0.22}, "standard_errors": {}, "definitions": {"work_of_separation_J_per_m2": "The energy to part the interface into two relaxed slabs, with the film still strained.", "shortest_distance_across_A": "The shortest distance between an atom of the substrate and one of the film.", "contact_potential_eV": "The film's work function less the substrate's, on the bare faces that join."}, "search": ["the learned potential PET-MAD, with D3's dispersion, relaxed 32 placings of 2 pairs of endings, and has a work of separation of 3.57 J/m² for this one", "MgPd ends, before relaxing and in one cell of its face, in Pd, Mg at 1.6 Å"], "other_endings": [], "bonding": "shortest distance across 2.36 Å (Al–Pd, the film's atom first); contacts within 1.17 times their covalent radii and 0.7 Å of both atoms' shortest: Al–Pd 35.4 per nm² at 2.36–2.92 Å", "structure": {"cell_A": [[6.284, 0.0, 0.0], [0.0, 6.284, 0.0], [0.0, 0.0, 35.84]], "symbols": "Mg Pd Mg Pd Mg Pd Mg Pd Mg Pd Mg Pd Mg Pd Mg Pd Mg Pd Mg Pd Mg Pd Mg Pd Mg Pd Mg Pd Mg Pd Mg Pd Al Al Al Al Al Al Al Al Al Al Al Al Al Al Al Al Al Al Al Al Al Al Al Al Al Al Al Al Al Al", "substrate_atoms": 32, "positions_from_the_learned_potential_A": [[6.28, 0.0, 6.52], [1.57, 1.57, 7.99], [0.0, 0.0, 9.6], [1.57, 1.57, 11.16], [0.02, 6.28, 12.71], [1.57, 1.54, 14.29], [6.2, 0.02, 16.05], [1.74, 1.55, 17.33], [6.28, 3.14, 6.52], [1.57, 4.71, 7.99], [0.0, 3.14, 9.6], [1.57, 4.71, 11.16], [0.0, 3.14, 12.7], [1.55, 4.72, 14.28], [6.25, 3.14, 15.72], [1.5, 4.45, 17.28], [3.14, 0.0, 6.52], [4.71, 1.57, 7.99], [3.14, 0.0, 9.6], [4.71, 1.57, 11.16], [3.13, 6.28, 12.7], [4.73, 1.54, 14.24], [3.13, 0.01, 15.8], [5.03, 2.05, 17.73], [3.14, 3.14, 6.52], [4.71, 4.71, 7.99], [3.14, 3.14, 9.6], [4.71, 4.71, 11.16], [3.13, 3.15, 12.73], [4.72, 4.76, 14.26], [3.23, 3.12, 15.77], [4.33, 4.87, 17.59], [5.23, 2.33, 29.32], [5.86, 4.22, 27.29], [5.23, 2.34, 25.27], [5.86, 4.22, 23.27], [5.16, 2.39, 21.29], [6.04, 4.18, 19.18], [0.2, 6.11, 29.32], [0.83, 1.71, 27.29], [0.2, 6.11, 25.27], [0.81, 1.72, 23.23], [0.22, 6.05, 21.29], [0.68, 1.71, 19.47], [2.72, 1.08, 29.32], [3.34, 2.96, 27.29], [2.72, 1.08, 25.27], [3.32, 2.97, 23.29], [2.74, 1.09, 21.28], [3.1, 3.05, 19.0], [3.97, 4.85, 29.32], [4.6, 0.45, 27.29], [3.97, 4.85, 25.27], [4.61, 0.44, 23.25], [3.95, 4.8, 21.24], [4.65, 0.34, 19.39], [1.46, 3.59, 29.32], [2.09, 5.48, 27.29], [1.46, 3.59, 25.27], [2.11, 5.5, 23.26], [1.49, 3.61, 21.25], [2.17, 5.79, 19.14]], "relaxed_positions_A": [[6.28, 0.0, 6.52], [1.57, 1.57, 7.99], [0.0, 0.0, 9.6], [1.57, 1.57, 11.16], [0.02, 6.28, 12.74], [1.56, 1.55, 14.34], [6.22, 0.02, 16.09], [1.72, 1.57, 17.39], [6.28, 3.14, 6.52], [1.57, 4.71, 7.99], [0.0, 3.14, 9.6], [1.57, 4.71, 11.16], [0.01, 3.15, 12.74], [1.56, 4.75, 14.34], [6.26, 3.15, 15.8], [1.53, 4.5, 17.35], [3.14, 0.0, 6.52], [4.71, 1.57, 7.99], [3.14, 0.0, 9.6], [4.71, 1.57, 11.16], [3.13, 6.29, 12.73], [4.74, 1.54, 14.29], [3.15, 0.03, 15.89], [5.02, 2.01, 17.77], [3.14, 3.14, 6.52], [4.71, 4.71, 7.99], [3.14, 3.14, 9.6], [4.71, 4.71, 11.16], [3.14, 3.15, 12.76], [4.73, 4.77, 14.32], [3.23, 3.12, 15.83], [4.39, 4.83, 17.63], [5.21, 2.31, 29.36], [5.84, 4.2, 27.33], [5.21, 2.32, 25.31], [5.85, 4.19, 23.33], [5.16, 2.36, 21.35], [6.04, 4.16, 19.24], [0.18, 6.08, 29.36], [0.81, 1.69, 27.33], [0.19, 6.09, 25.31], [0.8, 1.69, 23.3], [0.19, 6.04, 21.37], [0.69, 1.68, 19.53], [2.7, 1.06, 29.36], [3.33, 2.94, 27.33], [2.7, 1.06, 25.31], [3.31, 2.95, 23.35], [2.73, 1.08, 21.35], [3.12, 3.04, 19.07], [3.95, 4.83, 29.36], [4.58, 0.43, 27.33], [3.96, 4.83, 25.31], [4.59, 0.41, 23.32], [3.93, 4.78, 21.31], [4.64, 0.32, 19.43], [1.44, 3.57, 29.36], [2.07, 5.46, 27.33], [1.44, 3.57, 25.31], [2.09, 5.47, 23.32], [1.47, 3.58, 21.32], [2.15, 5.73, 19.27]], "largest_force_eV_per_A": 0.02}, "run_times": ["structure search with the learned potential PET-MAD and D3 (62 atoms): 98 s on 16 vCPUs (AMD EPYC).", "r²SCAN+rVV10 relaxation of a slab in our DFT code, 3 runs (30 to 62 atoms): 44 to 100 s each on 16 vCPUs (AMD EPYC).", "r²SCAN+rVV10 single point of a slab in our DFT code, 3 runs (30 to 62 atoms): 9 to 69 s each on 16 vCPUs (AMD EPYC)."]}